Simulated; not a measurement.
{"formula": "BiInS3", "space_group": "Pnma", "property": "refractive index and optical absorption", "method": {"name": "r²SCAN+rVV10 by independent particles, moved to HSE06's gap, without excitons, local fields, phonons or spin–orbit coupling", "program": "dft", "known_error": "In our tests on 54 crystals with direct gaps over 1.2 eV, it missed the refractive index measured below the gap by 3% on average, while Abbe numbers were about a quarter too high, and absorption near the edge was often only half the measured."}, "notes": ["If p, d or f levels of Bi form a band edge, spin–orbit coupling mixes them, which can brighten a weak or forbidden transition, though not one that parity forbids, and can shrink the spread between polarisations.", "The onsets share the error of HSE06's gap. In our tests on 56 compounds of Tl, Pb or Bi, HSE06 without spin–orbit coupling missed the measured gap by 0.5 eV on average, and was usually too wide.", "The remaining notes are on the crystal's structure and ground state.", "Without spin–orbit coupling, the gap in r²SCAN+rVV10 of a compound of Pb, Bi or Po can be far wider than the real one, as it is in PbTe and Bi₂Te₃.", "With spin–orbit coupling a gap in r²SCAN+rVV10 is usually too narrow, so it needn't be nearer the real one than the gap without."], "caution": "Some of these results are doubtful; see the notes after them.", "structure": {"cell": {"a": 9.333, "b": 3.903, "c": 13.11}, "sites": [["Bi", "4c", 0.0166, 0.25, 0.155], ["In", "4c", 0.1571, 0.25, 0.5428], ["S", "4c", 0.1605, 0.25, 0.9776], ["S", "4c", 0.3053, 0.25, 0.7095], ["S", "4c", 0.4965, 0.25, 0.1153]], "relaxed_in": "r²SCAN+rVV10", "starting_structure": "a calculated one from the Alexandria database"}, "values": {"refractive_index_at_long_wavelengths": 2.96, "electronic_permittivity": 8.79, "refractive_index_at_589_nm": 3.31, "refractive_index_at_589_nm_by_polarisation": {"along a": 3.18, "along b": 3.31, "along c": 3.43}, "birefringence_at_long_wavelengths": 0.182, "birefringence_at_589_nm": 0.251, "abbe_number": null, "onset_of_direct_absorption_at_1_per_μm_eV": 2.52, "onset_above_band_gap_eV": 0.35, "onset_of_direct_absorption_at_10_per_μm_eV": 2.95, "direct_absorption_at_589_nm_per_μm": 0, "efficiency_of_an_ideal_solar_cell_0.5_μm_thick_by_direct_absorption_percent": 10.6}, "ground_state": {"method": "r²SCAN+rVV10", "program": "dft", "energy_above_hull_meV_per_atom": 0, "magnetic_order": "none"}, "notes_on_the_results": {"notes": ["Every transition is moved up by 0.47 eV, which makes the least direct gap 2.41 eV, as in HSE06. The band gap in HSE06 is 2.17 eV, and without phonons nothing is absorbed between the two.", "The transition across r²SCAN+rVV10's least direct gap, at Γ, is forbidden or nearly so: its Kane energy 2|p|²/m is under 0.01 eV. The first transition at that point whose mean Kane energy is 1 eV or more lies 0.13 eV higher.", "Some polarisation reaches 1 per μm at 2.44 eV, and at 2.74 eV all of them do, a spread of 0.30 eV. By axis, it is first reached at 2.50 eV along a, 2.74 eV along b and 2.44 eV along c.", "Up to 9 eV, the mean ε₂, smoothed, has a peak of 17 at 4.6 eV.", "The mean index rises by 0.3952 from 656 to 486 nm, for an Abbe number of 5.8, which doesn't count, since the crystal absorbs at or near those wavelengths.", "Sunlight (AM1.5G) offers 11.1 mA/cm² above the band gap of 2.17 eV, of which a film 500 nm thick on a mirror, with no reflection at its front, absorbs 6.2 by direct transitions. With only the radiative loss of a perfect absorber with that gap, a film's efficiency would be 10.6%.", "Spin–orbit coupling, which is left out, narrows the least direct gap by 0.39 eV, and may move the onsets by as much. The absorption at 589 nm could then be much stronger. A solar cell's efficiency could be far from this one.", "The remaining notes are on the crystal's structure and ground state.", "Learned potentials relaxed some other structures of this formula and put them higher, and DFT didn't calculate them, so one may still be lower."]}, "run_times": {"this_property": ["HSE06 single point with band energies (20 atoms, 24 k-points, bands at 3 k-points): 22 s on 32 vCPUs (AMD EPYC).", "r²SCAN+rVV10 single point with independent-particle optics, 2 runs (20 atoms, 40 k-points): 38 s (1 k-point for the optics, 35 empty bands) and 9.4 min (88 empty bands) on 4 vCPUs (AMD EPYC).", "Together these used 52 vCPU-minutes."]}}